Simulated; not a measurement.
{"formula": "Ba2ZnGe2O7", "space_group": "P-42_1m", "property": "Bader charges", "method": {"name": "r²SCAN, with Bader's analysis of the density", "program": "our DFT code", "known_error": "In our tests on over 100 crystals, our DFT code's and VASP's mean charges of an element differed by 0.01 e in the median, and by about 0.3 e at most, in perchlorates, where our DFT code's match a calculation with all the electrons."}, "notes": ["A Bader charge is not an oxidation state: in a salt it's usually smaller, and in an alloy it also counts how the atoms share the space.", "Our own script averages the atoms' charges, and gives any maximum of the density on a bond between two like atoms of a non-metal or metalloid to those atoms.", "The remaining notes are on the crystal's structure and ground state.", "The gap in r²SCAN is typically 20 to 30% too narrow, by our tests."], "values": {"mean_charges_e": {"Ba": 1.65, "Zn": 1.33, "Ge": 2.4, "O": -1.35}, "mean_basin_volumes_Å3": {"Ba": 24.8, "Zn": 11.2, "Ge": 8.4, "O": 16.6}}, "structure": {"cell": {"a": 8.364, "c": 5.574}, "sites": [["Ba", "4e", 0.1652, 0.6652, 0.4924], ["Zn", "2a", 0, 0, 0], ["Ge", "4e", 0.3587, 0.8587, 0.0387], ["O", "2c", 0, 0.5, 0.8421], ["O", "4e", 0.3614, 0.8614, 0.7295], ["O", "8f", 0.0798, 0.183, 0.8134]], "relaxed_in": "r²SCAN", "starting_structure": "a calculated one from the Materials Project"}, "ground_state": {"method": "r²SCAN", "program": "our DFT code", "energy_above_hull_meV_per_atom": 0, "magnetic_order": "none"}, "run_times": {"this_property": ["Our DFT code, r²SCAN single point with Bader charges (24 atoms, 175 k-points): 16 s on 16 vCPUs (AMD EPYC)."]}}